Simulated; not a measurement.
{"step": "SiI2N(C(CH3)(NCH3))(CH3)* → Me-amd* + SiI2*", "abbreviations": {"Me-amd": "N,N'-dimethylacetamidinate, C4H9N2"}, "face": "CoSi₂(111)", "about": "Part of a network of reactions for the thermal atomic layer deposition of CoSi2 on itself. The slab was cut from the crystal at rev-vdW-DF2's lattice (a = 5.349 Å), and is 10.7 Å thick, with its lowest 50% of atoms held and Si outermost. In rev-vdW-DF2 it had the lowest surface energy of 18 endings of 9 low-index faces that aren't polar, each in its smallest cell, at chemical potentials midway between those of the film's equilibria with its two neighbouring solids. In rev-vdW-DF2's tests of this slab with Cl, CO and an adatom, a finer k-mesh than the energies' moved an energy of adsorption by up to 0.02 eV (1.6%), a wider cell (where the site was the same) by 0.01 eV (1.2%), and more held layers by 0.09 eV (7.5%), where the percentages are of those energies' mean size.", "method": "Plane-wave PAW DFT in our DFT code. rev-vdW-DF2 made the structures and vibrations, from starts that learned potentials proposed, and r²SCAN+rVV10, optB88-vdW and RPBE are single points on those structures. optB88-vdW is close kin to rev-vdW-DF2, so their agreement shows little, and RPBE has no dispersion, so it binds large fragments too weakly. A star marks what is adsorbed. Each fragment is alone in its cell on a clean face, where a film that grows is crowded and rough. Energies are electronic, with no zero-point energy unless they say so. The slab is Co36Si72, with its lowest 54 atoms held, in a cell of 1.12 nm² by 27.5 Å, with a dipole correction. Its k-mesh is 2×2 shifted for structures and 3×3 shifted for energies, which are extrapolated from a Gaussian smearing of 0.2 eV. Each energy had a search for lower electronic states. rev-vdW-DF2's also tested for a magnet, and the other methods have spin only where it found one. Wavenumbers are with the slab held still, so by the reduced mass the stretch of a bond to one of its atoms is too low, by up to about half where that atom is much the lighter. Reactants and products are each at their lowest found, and apart, from runs that aren't among those timed here. Atoms count as bonded within 1.22 times the sum of their covalent radii plus 0.1 Å, and hollows of different stacking aren't told apart.", "search": "The learned potential PET-MAD began 18 scans and 40 guesses with the bonds half made, and refined the lowest, which it also tried at 24 other places. Another learned potential climbed from 32 copies of the lowest tops. DFT tried 2 of the lowest paths, and a lower one may exist. Moves between sites and conformers are taken to be faster than the step. One calculator jumped between all these structures, which is the likely cause of any warning on its trajectory's energy.", "known_errors": ["Against 15 barriers of small molecules on Ru, Rh, Ir and NiAl, derived from measurements (three are those of functionals that match molecular beams, one of them RPBE), the mean absolute error was 0.41 eV (46% of the mean size) in rev-vdW-DF2, 0.50 (55%) in r²SCAN+rVV10, 0.35 (39%) in optB88-vdW and 0.16 (18%) in RPBE. On average rev-vdW-DF2 put the 7 from the gas 0.56 eV (77%) too low, the 5 splittings on the surface 0.29 eV (31%) too low and the 3 recombinations 0.28 eV (22%) too high. In rev-vdW-DF2, 29 differences between them of over 0.2 eV (0.87 on average) were 58% off, and 86% had the right sign. So rev-vdW-DF2 missed our pass mark (0.2 eV and 25%, with differences under 50% off and 85% right in sign). RPBE met it. Trends between faces are barely tested. No measured case had a halogen, a precursor or a large ligand, or was on Mo or a silicide.", "A random 162 steps were searched again on PET-MAD alone, about three times as hard and from another seed. In rev-vdW-DF2 its top was over 0.1 eV lower (about 14% of a typical barrier) in 24, and that much higher in 11. Only 10 of the lower ones were converged saddles that lead to the products, and those were at most 0.5 eV lower.", "As a test of the program alone, VASP made r²SCAN+rVV10 single points on the same structures for 1099 steps of smaller fragments without spin. Its barriers differed from our DFT code's by a mean 0.004 eV (0.6% of their mean size), and by at most 0.03."], "outcome": "The top is a saddle that was converged on DFT's forces, with a negative curvature along its mode. DFT relaxations from its two sides gave the structures before and after it. Those could stop at 0.05 eV/Å, so either may be a shelf and no true minimum.", "top_above_the_reactants_eV": {"rev-vdW-DF2": 0.66, "r²SCAN+rVV10": 0.62, "optB88-vdW": 0.72, "RPBE": 0.72, "range": "0.10 eV, 15% of their mean size (0.10 eV without RPBE)"}, "reaction_energy_eV": {"rev-vdW-DF2": 0.21, "r²SCAN+rVV10": 0.06, "optB88-vdW": 0.29, "RPBE": -0.08, "range": "0.37 eV, 231% of their mean size (0.23 eV without RPBE)", "signs": "differ, but only by RPBE's"}, "rates": {"about": "By transition-state theory, at kT/h over the highest in free energy of the top and the two sides, with no tunnelling, diffusion or count of equivalent paths. Where two fragments meet, a constant is per site, and is to be multiplied by both coverages. The adsorbate's atoms vibrate harmonically on a rigid slab, with imaginary modes and those under 50 cm⁻¹ raised to that, which understates the entropy of what is loosely bound.", "°C": [200, 300, 400], "forward": {"rev-vdW-DF2_zero_point_change_to_the_top_eV": -0.02, "rev-vdW-DF2_prefactor_over_the_top_at_300_°C_per_s": "2.7e+12", "log10_rate_constant_per_s": {"rev-vdW-DF2": [5.6, 6.8, 7.6], "r²SCAN+rVV10": [6.0, 7.1, 7.9], "optB88-vdW": [4.9, 6.2, 7.1], "RPBE": [4.9, 6.2, 7.2], "range": [1.1, 0.9, 0.8], "range_without_RPBE": [1.1, 0.9, 0.8]}}, "backward": {"rev-vdW-DF2_zero_point_change_to_the_top_eV": 0.0, "rev-vdW-DF2_prefactor_over_the_top_at_300_°C_per_s": "7.8e+11", "log10_rate_constant_per_s": {"rev-vdW-DF2": [7.1, 8.0, 8.5], "r²SCAN+rVV10": [5.9, 6.9, 7.7], "optB88-vdW": [7.3, 8.1, 8.7], "RPBE": [3.5, 4.9, 6.0], "range": [3.8, 3.2, 2.7], "range_without_RPBE": [1.4, 1.2, 1.0]}}}, "in_rev-vdW-DF2": {"apart": {"SiI2N(C(CH3)(NCH3))(CH3)*": "N to 1 Si; Si to 1 Co and 3 Si", "Me-amd*": "N to 1 Co; N to 1 Si", "SiI2*": "Si to 1 Co and 1 Si"}, "along_the_path": {"before": {"eV_against_the_top_on_the_structures_mesh": -0.08, "parting_N11–Si16_Å": 2.01, "bonded": "N to 1 Co; N to 1 Si; Si to 1 Co and 2 Si"}, "top": {"eV_against_the_top_on_the_structures_mesh": 0.0, "parting_N11–Si16_Å": 2.44, "bonded": "N to 1 Co; N to 1 Si; Si to 1 Co and 2 Si"}, "after": {"eV_against_the_top_on_the_structures_mesh": -0.51, "parting_N11–Si16_Å": 3.53, "bonded": "N to 1 Co and 1 Si; N to 1 Si; Si to 1 Co and 1 Si"}}, "at_the_top": {"bonds_to_the_slab_Å": {"N5–Co(s)": [2.01], "N11–Si(s)": [1.88], "Si16–Co(s)": [2.17], "Si16–Si(s)": [2.63, 2.82]}, "own_bonds_Å": {"C1–N5": 1.48, "N5–C6": 1.32, "C6–C7": 1.5, "C6–N11": 1.38, "N11–C12": 1.48, "Si16–I17": 2.54, "Si16–I18": 2.55}, "bader_charge_e": -0.52, "bader_charges_e": {"C1": 0.29, "N5": -1.1, "C6": 0.97, "C7": 0.02, "N11": -1.38, "C12": 0.3, "Si16": 0.93, "I17": -0.41, "I18": -0.4}, "work_function_eV": {"clean": 5.15, "with_it": 4.03}, "d_band_centre_of_the_bonded_atoms_when_clean_eV": -1.26, "largest_move_of_a_slab_atom_Å": 0.42, "wavenumbers_cm-1": "114i 23 31 50 64 73 75 104 122 123 159 170 225 228 243 272 278 309 358 379 394 441 526 570 616 800 946 999 1012 1069 1090 1110 1114 1143 1303 1355 1376 1401 1405 1414 1427 1433 1444 1461 1513 2915 2931 2938 2982 3011 3025 3032 3042 3088", "structure_Å": "C1 0.00 0.00 2.41; H2 0.61 0.51 1.67; H3 -0.38 0.76 3.11; H4 0.65 -0.71 2.95; N5 -1.12 -0.69 1.74; C6 -1.93 -1.36 2.52; C7 -1.69 -1.59 3.99; H8 -0.99 -0.86 4.41; H9 -1.26 -2.60 4.13; H10 -2.62 -1.54 4.55; N11 -3.08 -1.89 1.97; C12 -3.72 -3.04 2.65; H13 -3.99 -2.79 3.68; H14 -3.06 -3.92 2.62; H15 -4.64 -3.29 2.11; Si16 -4.87 -0.25 1.69; I17 -6.66 -0.96 3.34; I18 -3.65 1.43 3.17; Co(s) -1.28 -0.58 -0.26; Si(s) -3.16 -1.82 0.09; Co(s) -5.01 -0.58 -0.45; Si(s) -5.07 1.72 -0.05"}}, "run_times": ["a search for a fragment's poses with the learned potential PET-MAD (126 atoms): 1,007 s on 16 vCPUs (AMD EPYC).", "a search for a step's saddles with the learned potential PET-MAD (126 atoms): 1,080 s on 16 vCPUs (AMD EPYC).", "rev-vdW-DF2 search for a saddle and its ends in our DFT code, with the learned potential PET-MAD choosing the steps (126 atoms): 671 s on 16 vCPUs (AMD EPYC).", "rev-vdW-DF2 relaxation of a slab in our DFT code (108 atoms): 32 s on 16 vCPUs (AMD EPYC).", "rev-vdW-DF2 single point on a slab in our DFT code, with a search for lower electronic states, 3 runs (108 to 126 atoms): 19 to 290 s each on 16 vCPUs (AMD EPYC).", "r²SCAN+rVV10 single point on a slab in our DFT code, with a search for lower electronic states, 2 runs (108 to 126 atoms): 115 to 144 s each on 16 vCPUs (AMD EPYC).", "optB88-vdW single point on a slab in our DFT code, with a search for lower electronic states, 2 runs (108 to 126 atoms): 45 to 274 s each on 16 vCPUs (AMD EPYC, Intel Xeon).", "RPBE single point on a slab in our DFT code, with a search for lower electronic states, 2 runs (108 to 126 atoms): 34 to 55 s each on 16 vCPUs (AMD EPYC).", "searches for saddles and their ends with a learned potential, and not DFT (126 atoms): 42 s on one shared H100.", "rev-vdW-DF2 force constants of an adsorbate by finite differences in our DFT code, 3 runs (126 atoms): 700 to 2,264 s each on 16 vCPUs (AMD EPYC, Intel Xeon)."]}